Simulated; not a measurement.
{"formula": "GaNbO4", "space_group": "P2/c", "property": "spin–orbit splittings at the band edges", "method": {"name": "r²SCAN with spin–orbit coupling", "program": "dft", "known_error": "In our tests on 11 semiconductors with no atom heavier than tellurium, r²SCAN's split-off energies were typically 5% under the measured ones (in Carrier and Wei, arXiv:cond-mat/0403409), while its gaps are usually too narrow, and its spin splittings have had only one test against measurement (Sakano et al., arXiv:1205.3005)."}, "notes": ["The bands, and so the gap, were made self-consistent with spin–orbit coupling, with no atom moved.", "The crystal has an inversion, which with time reversal keeps every level twofold, so no band's spins are split.", "Coordinates of k are in the reciprocal axes of the conventional cell.", "The remaining notes are on the crystal's structure and ground state.", "In a wide-gap oxide of Ti, V, Nb, Ta, Mo or W, the gap in r²SCAN is typically 0 to 15% below the measured edge of absorption, by our tests."], "values": {"r²SCAN_gap_without_the_coupling_eV": 3.59, "r²SCAN_gap_with_the_coupling_eV": 3.59, "valence_top_at": "near k = (0.37, 0, −0.08)", "conduction_bottom_at": "near k = (0.09, 0, −0.45)", "valence_spin_splitting_meV": 0, "valence_spin_splitting_coefficient_α_eV_Å": 0, "conduction_spin_splitting_meV": 0, "conduction_spin_splitting_coefficient_α_eV_Å": 0}, "structure": {"cell": {"a": 4.612, "b": 5.575, "c": 4.95, "beta": 90.89}, "sites": [["Ga", "2e", 0, 0.1657, 0.25], ["Nb", "2f", 0.5, 0.6849, 0.25], ["O", "4g", 0.2287, 0.1135, 0.9224], ["O", "4g", 0.2717, 0.3862, 0.4205]], "relaxed_in": "r²SCAN", "starting_structure": "a calculated one from the Alexandria database"}, "ground_state": {"method": "r²SCAN", "program": "dft", "energy_above_hull_meV_per_atom": 0, "magnetic_order": "none"}, "notes_on_the_results": {"notes": ["Without the coupling, neither edge is a threefold level that lies clear of the other bands, so no split-off energy is given."]}, "run_times": {"this_property": ["r²SCAN+SOC single point with band energies (12 atoms, 72 k-points, with a search for the band edges over many further k-points): 8 s on 16 vCPUs (AMD EPYC)."]}}